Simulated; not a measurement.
{"formula": "Ba2CuO2Cl", "space_group": "R-3m", "property": "orbital make-up of the electronic states", "method": {"name": "r²SCAN, with Löwdin's projections of the states", "program": "our DFT code", "known_error": "In our tests on 61 crystals, our DFT code and VASP agreed within 0.05 eV on a centre and 1 point on a share nine times in ten, but another choice of orbitals often changes a share by 10 to 60% of itself, and typically moves a centre by 0.1 eV, or by 0.3 for an early metal's d and 0.7 for a metal's p."}, "notes": ["Our DFT code projects the states on free atoms' orbitals, made orthogonal by Löwdin's method, and our own script averages over energy, so counts and shares are approximate.", "A shell's centre is the mean energy of the middle 80% of its filled states, over all its element's atoms, and its marks are the means around their 10% and 90% points. Its count includes its share of the bonds, so a formally empty shell has one too.", "What a shell has below the lowest energy that is counted, as in the 2s bands of N, O and F, is left out, so its count can be short.", "Energies are from the valence-band top, and states are counted down to −12 eV, or −17 for Ba 5p. A shell may have gaps between its marks, so its centre is a mean and needn't be a level. Weight in a distant band can pull a mark far out, and the centre too.", "The shares of the highest filled and the lowest empty state are means over any states that are degenerate with them. Those within 0.3 eV can differ, since a flatter band nearby can outweigh that state.", "The rest of the states lies in shells that aren't named, such as most elements' outer s, or in no orbital, as between the atoms. Most metals' empty p shells aren't projected on, so their neighbours' counts and shares take in part of that weight.", "The empty d shell of Ba is projected on for the shares, and not for the counts.", "The d shell of Ba is wide enough to take in part of the neighbours' states, so its weight in the filled states can be too high.", "These states are calculated without spin–orbit coupling, which would split Ba 5p.", "The remaining notes are on the crystal's structure and ground state.", "r²SCAN puts Cu's and Ag's filled d levels too high, so such a compound's gap is typically 0.8 to 1.5 eV too narrow, and can close."], "structure": {"cell": {"a": 4.282, "c": 28.382}, "sites": [["Ba", "6c", 0, 0, 0.2456], ["Cu", "3a", 0, 0, 0], ["O", "6c", 0, 0, 0.063], ["Cl", "3b", 0, 0, 0.5]], "relaxed_in": "r²SCAN", "starting_structure": "a measured one from the Crystallography Open Database"}, "values": {"filled_shells": {"Ba 5p": {"electrons_per_atom": 5.9, "centre_eV": -11.9, "lower_mark_eV": -12.2, "upper_mark_eV": -11.1}, "Cu 3d": {"electrons_per_atom": 9.5, "centre_eV": -1.35, "lower_mark_eV": -3.3, "upper_mark_eV": -0.1}, "O 2p": {"electrons_per_atom": 5.3, "centre_eV": -2.51, "lower_mark_eV": -4.2, "upper_mark_eV": -0.4}, "Cl 3p": {"electrons_per_atom": 5.7, "centre_eV": -3.87, "lower_mark_eV": -4.1, "upper_mark_eV": -3.5}}, "shares_within_0.3_eV_of_the_valence_band_top_percent": {"Cu 3d": 56, "O 2p": 36, "Ba 5d": 5, "the rest": 2}, "shares_within_0.3_eV_of_the_conduction_band_bottom_percent": {"Ba 5d": 53, "O 2p": 9, "Cu 3d": 2, "Cl 3p": 2, "the rest": 34}, "shares_of_the_highest_filled_state_percent": {"Cu 3d": 52, "O 2p": 42, "Ba 5d": 3, "the rest": 2}, "shares_of_the_lowest_empty_state_percent": {"Ba 5d": 62, "O 2p": 8, "the rest": 31}}, "ground_state": {"method": "r²SCAN", "program": "our DFT code", "energy_above_hull_meV_per_atom": 0, "magnetic_order": "none"}, "notes_on_the_results": {"notes": ["The highest energy at which Ba 5p holds most of the states is −11.37 eV, and the next band begins 6.75 eV above that."]}, "run_times": {"this_property": ["Our DFT code, r²SCAN single point with density of states, 2 runs (6 atoms, 7×7×7 k-mesh, 15×15×15 k-mesh for the density of states): 13 s each on 16 vCPUs (AMD EPYC).", "Of these, the runs added for the analysis of the shells (methods run: r²SCAN) used 3.5 vCPU-minutes.", "Of these, the runs added for the analysis of the band edges (methods run: r²SCAN) used 3.5 vCPU-minutes.", "A calculation may also rest on runs that weren't added for it."]}}